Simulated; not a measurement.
{"formula": "MoCrMn4", "space_group": "F-43m", "property": "magnetic moments under pressure", "method": {"name": "r²SCAN, from cells of slightly less and more volume with the shape and atoms relaxed, at 0 K", "program": "dft", "known_error": "In our tests of r²SCAN on three strongly magnetic metals, the net moment's fall with pressure was within 12% of the measured one in two of them, but three times too small in YFe₂, and in 29 crystals whose d ln m/d ln V was 1 or more, another meta-GGA found no magnetic order in half, and typically differed by a factor of two in the rest."}, "notes": ["r²SCAN can give V, Cr or Mn moments that are too large, or that the real metal lacks, and may then make it far too soft. In one test, on ten metals in which a third or more of the atoms were of those elements and had at least 1 μB, three bulk moduli were 24 to 43% below the measured ones, and the rest within 18%.", "The remaining notes are on the crystal's structure and ground state.", "r²SCAN puts the magnetic metals Cr, Fe and Co too low in energy beside many of their compounds, so one that has been made can seem unstable, most of all where that element is among its competing phases.", "r²SCAN can give a metal moments that are too large, or that the real one lacks, and can choose the wrong order."], "caution": "The crystal's structure or ground state is in some doubt; see the notes after the results.", "structure": {"cell": {"a": 6.916}, "sites": [["Mo", "4a", 0, 0, 0], ["Cr", "4c", 0.25, 0.25, 0.25], ["Mn", "16e", 0.6246, 0.6246, 0.6246]], "relaxed_in": "r²SCAN", "starting_structure": "a calculated one from the Alexandria database"}, "values": {"log_moment_slope_with_log_volume": 1.46, "hydrostatic_bulk_modulus_GPa": 88.3}, "ground_state": {"method": "r²SCAN", "program": "dft", "energy_above_hull_meV_per_atom": 227, "magnetic_order": "antiferromagnetic"}, "notes_on_the_results": {"notes": ["With 2% less and more volume (steps of 0.02 in ln V), and the shape and atoms relaxed, in the same magnetic order, the pressure changes by +1.78 and −1.75 GPa, which is a bulk modulus of 88.3 GPa.", "The integral of the spin density's size, which is 2.79 μB per atom, changes by −3.06% when squeezed and by +2.78% when stretched, so d ln m/d ln V is 1.46.", "The remaining notes are on the crystal's structure and ground state.", "In its magnetic order, a distortion strains the crystal by up to 1.4% and shifts atoms by up to 0.09 Å, which is averaged out in the structure that is given."]}, "run_times": {"this_property": ["r²SCAN relaxation in a fixed cell, 7 runs (12 atoms, 500 k-points, spin-polarised): from 90 s (1 step) to 3.5 min (5 steps) on 16 vCPUs (Intel Xeon), summing to 16 min."]}}